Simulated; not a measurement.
{"formula": "Ag5ScF8", "space_group": "C2", "property": "piezoelectric response", "method": {"name": "r²SCAN, from the Berry phases and stresses of strained cells, the Born charges and the vibrations at Γ, at 0 K", "program": "dft", "known_error": "In our tests of r²SCAN on three crystals like wurtzite, d₃₃ was 2 to 20% from the measured one, and a soft crystal's coefficients, or those whose electrons' and atoms' parts largely cancel, can be much further off."}, "notes": ["The coefficients are the independent ones of one domain, in Voigt's notation, with x along a and y in the plane of a and b. e is for a held strain, and d for a free crystal. Both change sign in the inverted crystal.", "The remaining notes are on the crystal's structure and ground state.", "r²SCAN puts Cu's and Ag's filled d levels too high, so such a compound's gap is typically 1 to 2 eV too narrow, and can close."], "caution": "Some of these results are doubtful; see the notes after them.", "structure": {"cell": {"a": 9.285, "b": 7.385, "c": 7.308, "beta": 125.32}, "sites": [["Ag", "2a", 0, 0, 0], ["Ag", "4c", 0.1649, 0.2396, 0.5366], ["Ag", "4c", 0.1527, 0.4824, 0.9844], ["Sc", "2b", 0, 0.7411, 0.5], ["F", "4c", 0.0013, 0.7457, 0.2223], ["F", "4c", 0.0999, 0.1983, 0.8356], ["F", "4c", 0.1863, 0.5468, 0.6514], ["F", "4c", 0.1976, 0.9225, 0.6272]], "relaxed_in": "r²SCAN", "starting_structure": "a calculated one from the Alexandria database"}, "values": {"largest_longitudinal_e_C_per_m2": null, "largest_longitudinal_d_pC_per_N": null, "largest_shear_d_pC_per_N": null, "size_of_hydrostatic_d_pC_per_N": null, "largest_longitudinal_g_mV_m_per_N": null, "largest_thickness_coupling_k2_percent": null, "largest_shear_thickness_coupling_k2_percent": null, "largest_clamped_film_e31f_C_per_m2": null, "largest_harvesting_figure_GPa": null, "e_C_per_m2": null, "d_pC_per_N": null}, "ground_state": {"method": "r²SCAN", "program": "dft", "energy_above_hull_meV_per_atom": 29, "magnetic_order": "none"}, "notes_on_the_results": {"notes": ["The numbers that follow are only as calculated, and are too unsure to count as results. A small error in the forces would change the coefficients e by more than a quarter, mostly through the vibration at 13 cm⁻¹. That vibration's kinetic energy is 71% Ag and 26% F.", "Piezoelectric stress coefficients, with x along a and y in the plane of a and b: e₁₄ = 0.65, e₁₆ = 0.03, e₂₁ = 0.22, e₂₂ = −0.12, e₂₃ = −0.05, e₂₅ = 0.02, e₃₄ = 0.06 and e₃₆ = −0.06 C/m². Strain coefficients, for a free crystal, as calculated but too unsure to count: d₁₄ = 183, d₁₆ = 38.4, d₂₁ = 5.5, d₂₂ = −2.8, d₂₃ = −1.7, d₂₅ = 1.3, d₃₄ = 13.8 and d₃₆ = −16.8 pC/N.", "Elastic constants, with the atoms free and no field: C₁₁ = 79.8, C₁₂ = 50.7, C₁₃ = 45.3, C₂₂ = 104, C₂₃ = 61.3, C₃₃ = 73.0, C₄₄ = 3.7, C₅₅ = 5.1, C₆₆ = 3.4, C₁₅ = −2.3, C₂₅ = −5.4, C₃₅ = −5.4 and C₄₆ = −0.5 GPa.", "The longitudinal e is largest in size along (x, y, z) = (0.65, 0.54, 0.54), at +0.28 C/m². Of that, −0.08 comes from the electrons with the atoms held, and +0.36 from the atoms' shifts.", "The coupling k² of a plate's longitudinal thickness vibration is too unsure to count as a result, since a strain or a vibration is so soft that a small error in its stiffness would change it by more than a quarter. A shear thickness vibration's k² is too unsure to count as a result, since a small error in the forces would change it by more than a quarter.", "A clamped film's transverse coefficient e₃₁,f is too unsure to count as a result, since a small error in the forces would change it by more than a quarter.", "The strain coefficients d are too unsure to count one by one, since together they would change by more than a quarter with C₁₁, C₂₂, … C₆₆ each 1 GPa stiffer and the vibrations stiffer by their likely error. Most of that change comes from the vibrations, the lowest of which is at 13 cm⁻¹. So stiffened, the largest longitudinal d would be 24.3 pC/N, a plate's largest voltage coefficient g would be 226 mV m/N and the largest shear coefficient would be 59.5 pC/N. The hydrostatic coefficient, which is the polarisation that an equal pressure on all sides gives, is less sensitive, and is 1.0 pC/N in size. For a field along the polar axis, in whichever sense gives the larger result, the least of the three principal strain coefficients is −2.8 pC/N.", "Those oversensitive figures came out as follows: the longitudinal k² 1.3%, the shear k² 25.3%, e₃₁,f 1.11 C/m², e₃₁,f²/ε 9.1 GPa, the largest longitudinal d 43.1 pC/N, a plate's largest g 314.2 mV m/N and the largest shear coefficient 184.2 pC/N.", "The lowest vibration at Γ, at 13 cm⁻¹, is too near zero to tell whether the crystal would distort.", "The remaining notes are on the crystal's structure and ground state.", "Another structure of this formula, one built by analogy with a form of TlAg₅F₈, in space group I-4, lies 13 meV per atom below the crystal."]}, "run_times": {"this_property": ["r²SCAN DFPT Γ-point phonons, permittivity and Born charges with their ground state (14 atoms, 120 k-points, further k-points of its own for the field's response): 1.7 min on 16 vCPUs (AMD EPYC).", "r²SCAN single point with Berry-phase polarisation, 9 runs (14 atoms, 6×6×6 k-mesh): 14 to 26 s each on 16 vCPUs (AMD EPYC), summing to 2.9 min.", "Together these used 74 vCPU-minutes."]}}